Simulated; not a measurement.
{"formula": "KMnP", "space_group": "P4/nmm", "property": "dielectric response", "method": {"name": "r²SCAN+rVV10 finite displacements for the vibrations and the Born charges, by forces and Berry phases, and HSE06 perturbation theory for the electronic permittivity, at 0 K, in its magnetic order", "program": "dft", "known_error": "In our tests of this method on magnetic insulators in which HSE06 gave a value, most of them with a U, the electronic permittivity was typically 5% from the measured one (12 crystals, whose mean errors reached 10%), and the static one typically 7% (15, many measured at room temperature, whose mean errors reached 21%)."}, "notes": ["Perturbation theory here doesn't take r²SCAN with spin, so the electronic permittivity is HSE06's, on the same structure.", "The indices and the reflectance, at normal incidence, hold well below the gap and above the vibrations, and the polarisability is by Clausius and Mossotti's relation. A single permittivity is a mean over directions, and the single index and the reflectance follow from the mean electronic permittivity. The principal indices are listed lowest first, and the birefringence is their spread.", "Tensors have x along a and y in the plane of a and b, and a Born tensor is that of the atom at its site's listed position, with a row for each direction of the field.", "The listed frequencies are harmonic, at Γ and transverse, with each degenerate set given once. Stability away from Γ wasn't calculated.", "The remaining notes are on the crystal's structure and ground state.", "Without a U, the gap in r²SCAN+rVV10 of a compound with moments on an open d shell can be several times too narrow.", "r²SCAN+rVV10 can choose the wrong magnetic order, or give one to a crystal that really has none."], "caution": "Some of these results are doubtful; see the notes after them.", "structure": {"origin_choice": 2, "cell": {"a": 4.192, "c": 7.607}, "sites": [["K", "2c", 0.25, 0.25, 0.3561], ["Mn", "2a", 0.75, 0.25, 0], ["P", "2c", 0.25, 0.25, 0.8235]], "relaxed_in": "r²SCAN+rVV10", "starting_structure": "a calculated one from the Materials Project"}, "values": {"static_permittivity": 9.43, "electronic_permittivity": 6.37, "ionic_permittivity": 3.06, "refractive_index": 2.52, "principal_refractive_indices": [2.223, 2.661, 2.661], "birefringence": 0.438, "reflectance_below_the_gap": 0.187, "electronic_polarisability_Å3_per_formula_unit": 10.2, "static_permittivity_tensor": [[10.4, 0, 0], [0, 10.4, 0], [0, 0, 7.47]], "electronic_permittivity_tensor": [[7.08, 0, 0], [0, 7.08, 0], [0, 0, 4.94]], "born_charges_e": [{"site": "K", "mean": 1.11, "tensor": [[1.02, 0, 0], [0, 1.02, 0], [0, 0, 1.29]]}, {"site": "Mn", "mean": 1.11, "tensor": [[1.57, 0, 0], [0, 1.57, 0], [0, 0, 0.21]]}, {"site": "P", "mean": -2.22, "tensor": [[-2.58, 0, 0], [0, -2.58, 0], [0, 0, -1.49]]}], "infrared_active_frequencies_cm-1": [128, 153, 275, 297], "permittivity_that_each_adds": [0.46, 0.71, 1.76, 0.13], "other_optical_frequencies_cm-1": [118, 148, 162, 169, 261, 271], "highest_polar_longitudinal_frequency_cm-1": 323}, "ground_state": {"method": "r²SCAN+rVV10", "program": "dft", "energy_above_hull_meV_per_atom": 0, "magnetic_order": "antiferromagnetic"}, "notes_on_the_results": {"notes": ["Of the 3.06 that the ions add to the mean permittivity, 1.76 comes from the vibration at 275 cm⁻¹ (kinetic energy 70% P and 28% Mn), 0.71 from that at 153 cm⁻¹ (69% K, 17% Mn and 14% P) and 0.46 from that at 128 cm⁻¹ (67% K and 28% Mn). The polar vibrations' mean frequency, weighted by what each adds and taken over inverse squares, is 192 cm⁻¹.", "The lowest optical vibration's kinetic energy is 93% K, and the highest one's 61% P and 39% Mn.", "Where the gap without exact exchange is narrow or closed, as it is here, HSE06's electronic permittivity can be far off.", "Whether it has a gap depends on its magnetic state, since it is a metal in at least one other that was tried.", "The structure's symmetry forbids piezoelectricity.", "For comparison, the crystal was relaxed again and calculated wholly in PBEsol, with a U of 3.9 eV on Mn, without dispersion forces. Its volume there is 4.4% larger. Its gap on the k-mesh is then 1.49 eV. That gives a mean electronic permittivity of 6.96 and a static one of 11.1, with the lowest vibration at 113 cm⁻¹. That relaxation, and any run in PBEsol with phonons or Berry phases, count in this record's times, but not in its values.", "The remaining notes are on the crystal's structure and ground state.", "The crystal's relaxation moved far from the starting structure.", "The crystal's strongest bonds, judged by their lengths, formed layers before its relaxation, and now form a three-dimensional network."]}, "run_times": {"this_property": ["r²SCAN+rVV10 finite-difference Γ-point phonons with their ground state (12 atoms, 98 k-points, spin-polarised): 79 s on 16 vCPUs (AMD EPYC).", "r²SCAN+rVV10 single point with Berry-phase polarisation, 9 runs (12 atoms, 243 k-points, spin-polarised): 13 to 69 s each on 16 vCPUs, summing to 4.8 min.", "HSE06 single point (12 atoms, 32 k-points, spin-polarised): 19 s on 16 vCPUs (Intel Xeon).", "HSE06 DFPT permittivity and Born charges with their ground state (12 atoms, 32 k-points, 400-point k-mesh for the field's response in a reduced basis, 784-point k-mesh for the sum of the electric susceptibility, 9-point k-mesh for the exact exchange in that response, spin-polarised): 32 min on 32 vCPUs (Intel Xeon).", "PBEsol+U single point, 2 runs (12 atoms, spin-polarised): 6 s (32 k-points) and 21 s (144 k-points) on 4 vCPUs (Intel Xeon).", "PBEsol+U relaxation (12 atoms, 32 k-points, spin-polarised, 6 steps): 18 s on 4 vCPUs (Intel Xeon).", "PBEsol+U single point with band energies (12 atoms, 144 k-points, bands at 42 k-points, spin-polarised): 10 s on 16 vCPUs (Intel Xeon).", "PBEsol+U single point with band energies (12 atoms, 144 k-points, bands at 3 k-points, spin-polarised): 20 s on 4 vCPUs (Intel Xeon).", "PBEsol+U DFPT Γ-point phonons, permittivity and Born charges with their ground state (12 atoms, 100 k-points, further k-points of its own for the field's response, spin-polarised): 31 s on 16 vCPUs (AMD EPYC).", "Together these used 19 vCPU-hours."]}}